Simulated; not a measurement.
{"formula": "MgTiFe4", "space_group": "F-43m", "property": "magnetic ground state among collinear orders", "method": {"name": "r²SCAN", "program": "dft", "known_error": "On metals of V to Ni other than oxides and halides in our tests, it told rightly whether a magnet has a net moment or is an antiferromagnet in 82 of 96, made strong magnets' net moments 14% too large on average, and gave moments to 13 of 22 that have no magnetic order. Its competing phases and elements may have used any of our builds. Put on one zero, their energies agreed within 0.13 meV per atom in nine of ten, but about one magnetic run in fifty ended in another state."}, "notes": ["The moments are spins alone, and a site's is that within a sphere whose radius is about 0.4 of its atom's shortest bond.", "Moments that are too large can reverse the polarisation's sign, as they do in iron.", "r²SCAN puts the magnetic metals Cr, Fe and Co too low in energy beside many of their compounds, so one that has been made can seem unstable, most of all where that element is among its competing phases.", "In our tests r²SCAN made most magnetic metals' net moments too large, a few by over half. A weak moment can be several times too large, and even a large one may not be real."], "caution": "Some of these results are doubtful; see the notes after them.", "values": {"magnetic_order": "ferrimagnetic", "kind_of_order_is_decided_in_this_method": true, "net_moment_μB_per_formula_unit": 7.5, "magnetisation_T": 1.07, "site_moments_μB": {"Mg": -0.17, "Ti": -1.36, "Fe": 2.5}, "spin_polarisation_at_fermi_level_percent": -76, "list_of_orders": [{"order": "the ground state's order (spins opposed in none of the Fe–Fe pairs at 2.43 Å and all of the Fe–Ti pairs at 2.85 Å)", "energy_meV_per_magnetic_atom": 0}, {"order": "spins opposed in 1/4 of the Fe–Fe pairs at 2.43 Å and 3/4 of the Fe–Ti pairs at 2.85 Å (0.6 μB on Ti)", "energy_meV_per_magnetic_atom": 99}, {"order": "spins opposed in 1/3 of the Fe–Fe pairs at 2.43 Å (no moment on Ti)", "energy_meV_per_magnetic_atom": 133}]}, "structure": {"cell": {"a": 6.88}, "sites": [["Mg", "4a", 0, 0, 0], ["Ti", "4c", 0.25, 0.25, 0.25], ["Fe", "16e", 0.6247, 0.6247, 0.6247]], "relaxed_in": "r²SCAN", "starting_structure": "a calculated one from the Alexandria database"}, "ground_state": {"method": "r²SCAN", "program": "dft", "energy_above_hull_meV_per_atom": 84}, "notes_on_the_results": {"notes": ["By their coarse meshes of k-points, the list's energies can be several meV off.", "The polarisation is averaged over about 0.1 eV, and is negative since it favours the minority spin.", "Spins are parallel out to 2.43 Å, and opposed in all of the Fe–Ti pairs at 2.85 Å.", "This is the lowest state found from ten collinear starts. The list's distances and energies, per Ti or Fe atom, are from rougher runs with fewer k-points, on the structure relaxed from parallel spins. Some spins of a parallel start turned over by themselves, so there is no relaxed parallel state to compare with. The list leaves out further states, from +167 up."]}}